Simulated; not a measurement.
{"property": "binding of a point defect to a dislocation", "host": "InP", "host_structure": "zinc-blende", "dislocation": "perfect 60° dislocation", "burgers_vector": "1/2⟨110⟩, 4.18 Å long", "line": "⟨110⟩", "glide_plane": "{111}", "core": "In core", "form": "glide set, with a 5/7 ring and a single period (rings as seen along the line)", "defect": "In in place of P", "series": ["Substitutes for P, and its vacancy, at the perfect 60° dislocation (In core) in InP, by defect", "In in place of P at the dislocations of InP, by dislocation"], "definition": "The defect's energy in the perfect crystal less that at its best place found at the core, each over the same cell without it, so that a positive value means attraction. The defect is defined by the atoms added and removed, and may take any shape. The main value has the Fermi level at the middle of each method's own gap, and on each side the charge that HSE06 makes stable there, among those found. The cores' own bands keep their filling.", "cell": "A periodic cell of 576 atoms, 16.7 Å long along the line, has two straight dislocations of opposite sign. Each lies 20 Å from the nearest other, and the cell was strained to cancel its mean stress, except along the line. They were begun undissociated, and the cell is too small for widely split partials. The two cores are chemically unlike, and can carry opposite charges, which shifts each one's electrostatic potential. One dislocation takes the defect.", "method": "Plane-wave PAW DFT in our DFT code, at 0 K, with no vibrations or spin–orbit coupling. Every run has a cutoff of 330 eV (the middle of its fade, and below the program's default for many elements) and Gaussian smearing of 0.01 eV. r²SCAN relaxed the structures, at its own lattice. The values in HSE06 and a dielectric-dependent r²SCAN hybrid (10.3% exact exchange, which is 1/ε∞ in r²SCAN) are single points on those. Each supercell's energy follows our DFT code's search for lower electronic states, magnetic ones included. The reference is a perfect supercell of 576 atoms with the same length along the line. Forces are under 0.02 eV/Å, at the k-point (¼, ¼, ¼). Charged cells have Kumagai and Oba's correction, with r²SCAN's static permittivity (a mean of 12.7), and the two cells are aligned by the potential at the atoms farthest from the cores. A charge counts only where our own test finds its carriers bound to the defect, and not spread through the cell or along a core. A carrier that only a hybrid's own relaxation would trap is missed.", "search": "At the core the learned potential PET-MAD made 57 relaxations, from unlike sites and from random leaps. At each charge of the main search another learned potential relaxed 37 starts. DFT relaxed 27 structures: the lowest of those and some sites picked for their strain or bonding, and at other charges its own lowest and some with a bond opened. The perfect crystal was searched likewise, with 19 in DFT.", "known_errors": "This kind of calculation missed its small check against measurements. In Si, r²SCAN binds neutral O 44% and neutral B 90% more strongly than measured, and neutral Au 53% more weakly, though measurements average over sites. A weaker check of sites, mostly against images of nitride alloys, passed with 9 of 10: in eight cases in GaN, AlN and diamond (four from one experiment) r²SCAN puts the solute on the observed side of the core, as its size alone would, and in GaN it picks the dislocation that gathers more Al, but not the one that gathers more Mg. Binding energies in other hosts, and the charge levels, are unchecked. In 15 repeats, a cell with 1.8 times the atoms changed r²SCAN's binding by 0.025 eV (3%) on average, and by up to 0.08 eV (20%) for a charged dopant in GaAs. In 5, a longer line changed it by 0.016 eV (1%) on average. In 29 random cases, two searches from different seeds, one twice as wide and neither with exchanges of atoms, gave main values within 0.05 eV in 25. For a vacancy and an interstitial in SiC they differed by 0.6 and 0.7 eV (19 and 66%). In 6 cases the energy at some charge differed by over 0.1 eV, so the other charges and the levels are less sure. On 67 bindings in 14 semiconductors, r²SCAN in VASP differed by 0.024 eV (2%) on average, and at most by 0.18 eV (43%), for Cu in InP. That leaves out five in which VASP ended in another spin state, and those in which it gave no value. In 58 tests of r²SCAN, PBEsol and RPBE on small cells, these settings gave forces within 0.5% of those at 600 eV with the default cores.", "doubts": ["A charged defect's binding here includes the electrostatic potential of a charged line, which depends on the distance to the other core, and in a real crystal on its screening."], "charge": {"at_the_core": -1, "in_the_perfect_crystal": 1}, "binding_energy_eV": {"r²SCAN": 1.48, "HSE06": 1.41, "dielectric-dependent r²SCAN hybrid": 1.5}, "agreement": "All find attraction. They span 0.09 eV, or 6% of their mean size.", "by_charge": {"+3": {"r²SCAN at the core": "not calculated", "r²SCAN in the perfect crystal": "4 In at 2.85–3.06 Å, 1.0 μB, and metastable, as freeing carriers to a band gains 0.23 eV"}, "+2": {"r²SCAN at the core": "1 P + 3 In at 2.58–2.99 Å, 0.0 μB", "r²SCAN in the perfect crystal": "4 In at 2.85–3.12 Å, 2.0 μB", "binding_eV": {"r²SCAN": 1.18, "HSE06": 1.3}}, "+1": {"r²SCAN at the core": "1 P + 4 In at 2.76–3.11 Å, 1.0 μB", "r²SCAN in the perfect crystal": "4 In at 2.83 Å, 3.0 μB", "binding_eV": {"r²SCAN": 0.98, "HSE06": 0.96}}, "0": {"r²SCAN at the core": "4 In at 2.78–3.06 Å, 0.0 μB", "r²SCAN in the perfect crystal": "4 In at 2.74–2.77 Å, 2.0 μB", "binding_eV": {"r²SCAN": 1.32, "HSE06": 1.4}}, "−1": {"r²SCAN at the core": "4 In at 2.76–2.85 Å, 1.0 μB", "r²SCAN in the perfect crystal": "4 In at 2.68–2.71 Å, 1.0 μB", "binding_eV": {"r²SCAN": 1.69, "HSE06": 1.76}}, "−2": {"r²SCAN at the core": "4 In at 2.71–2.79 Å, 0.0 μB", "r²SCAN in the perfect crystal": "4 In at 2.64–2.65 Å, 0.0 μB", "binding_eV": {"r²SCAN": 2.03, "HSE06": 2.1}}}, "charge_levels": {"about": "Transitions between the charges that count, in eV above the perfect crystal's valence edge, so with no shallow, hydrogen-like ones. HSE06 has only the charges that r²SCAN makes stable, or nearly so, in or near its gap, at the core or in the crystal. The core's are given only within the window in which the clean core stays neutral, as judged by the clean array's bands and by opening or forming a bond to trap two carriers, with like trials of one.", "r²SCAN": {"crystal's_gap": 1.03, "in_the_perfect_crystal": {"+1/0": 0.49, "0/−1": 0.75}, "window": [0.22, 0.89], "at_the_core": {"0/−1": 0.38, "−1/−2": 0.74}, "binding_eV_with_the_Fermi_level_at_the_window's_ends": [1.05, 1.84]}, "HSE06": {"crystal's_gap": 1.36, "in_the_perfect_crystal": {"+2/+1": 0.18, "+1/0": 0.73, "0/−1": 0.97, "−1/−2": 1.29}, "window": [0.24, 1.2], "at_the_core": {"+2/0": 0.41, "0/−1": 0.62, "−1/−2": 0.95}, "binding_eV_with_the_Fermi_level_at_the_window's_ends": [1.24, 2.01]}}, "by_place": {"about": "r²SCAN's binding at each unlike place that it relaxed, with the charge 0 there and in the perfect crystal.", "columns": ["x from the core's middle (Å)", "y", "the clean site's volume (% over the crystal's)", "nearest atoms", "binding (eV)"], "rows": [[0.2, -3.0, 14.2, "4 In at 2.78–3.06 Å, with 0 μB, for 2 in the crystal", 1.32], [-1.5, 0.4, 0.7, "4 In + 1 P at 2.77–2.93 Å, with 0 μB, for 2 in the crystal", 1.3], [3.4, 0.0, 0.2, "4 In at 2.75–2.93 Å, with 0 μB, for 2 in the crystal", 1.22], [-2.5, -0.8, 0.7, "4 In + 1 P at 2.77–2.96 Å, with 0 μB, for 2 in the crystal", 1.14], [-0.2, 2.2, -4.7, "1 P + 6 In at 2.80–3.20 Å, with 0 μB, for 2 in the crystal", 0.81], [-10.0, 10.0, -0.1, "4 In at 2.69–2.82 Å, with 0 μB, for 2 in the crystal", -0.01, "between the dislocations"]]}, "structures_in_r²SCAN": {"about": "Of the main states. Atoms are given in Å from the guest, with z along the line, and at the core y normal to {111}. The crystal's nearest neighbours are 2.56 Å apart. A Löwdin charge depends on its basis, and suits only a comparison of the two places.", "clean_core": {"period_ang": 4.18, "in_8.35_ang_of_line": {"rings_of_3_4_5_or_7_atoms": {"5": 2, "7": 6}, "atoms_without_their_four_usual_neighbours": {"In bonded to 1 In and 2 P": 2, "In bonded to 1 In and 3 P": 2}}, "shortest_and_longest_bonds_ang": {"In–P": [2.48, 2.73], "In–In": [2.75, 2.75]}, "least_and_greatest_bond_angle_deg": [92, 144]}, "at_the_core": {"ang_from_the_core's_middle": 3.1, "side": "away from the extra half-plane (stretched)", "clean_site's_Voronoi_volume_percent_over_the_crystal's": 14.2, "clean_site's_neighbours": {"In": 4}, "electron's_potential_energy_at_the_clean_site_over_the_far_atoms'_eV": -0.45, "nearest_atoms": "4 In at 2.76–2.85 Å", "ang_off_its_site": 0.23, "host_atoms_that_moved_over_0.3_bonds": 0, "Lowdin_charge_e": -0.22, "moment_added_to_the_cell_muB": 1.0, "guest's_Hirshfeld_moment_muB": 0.23, "charge_correction_eV": 0.05, "atoms": ["In 0.00 0.00 0.00", "In 2.66 0.60 0.44", "In -1.69 0.62 -2.11", "In -1.73 0.44 2.20", "In -0.21 -2.83 0.27", "P -0.15 -0.16 -4.12", "P 3.78 -0.40 -1.68", "P -2.42 2.96 1.68", "P -0.11 -0.20 4.28", "P 1.02 -3.76 -1.85", "In 2.50 0.49 -3.75", "P 3.80 -0.41 2.52", "In -0.26 4.17 1.93"]}, "in_the_perfect_crystal": {"nearest_atoms": "4 In at 2.83 Å", "ang_off_its_site": 0.01, "host_atoms_that_moved_over_0.3_bonds": 0, "Lowdin_charge_e": -0.04, "moment_added_to_the_cell_muB": 3.0, "guest's_Hirshfeld_moment_muB": 0.8, "charge_correction_eV": 0.05, "atoms": ["In 0.00 0.00 0.00", "In -0.01 -2.83 0.00", "In -1.34 0.95 2.31", "In -1.35 0.95 -2.31", "In 2.67 0.95 0.00", "P 0.01 0.00 4.23", "P 0.01 0.00 -4.23", "P 3.66 0.00 -2.13", "P 1.23 -3.45 2.13", "P 1.23 -3.45 -2.13", "P 3.67 0.00 2.13", "P 2.43 3.47 0.00", "P -2.46 -3.45 0.00", "P -3.68 0.00 2.11", "P -1.23 3.48 -2.11", "P -1.22 3.48 2.11", "P -3.69 0.00 -2.11"]}}, "run_times": ["r²SCAN relaxation of the host alone in the dipole's cell, with a search for lower electronic states, in our DFT code (576 atoms): 53 s on one H200.", "a search of a defect's sites and shapes, with the learned potential PET-MAD, 2 runs (576 atoms): 270 to 276 s each on 16 vCPUs (AMD EPYC, Intel Xeon).", "r²SCAN relaxation of the defect in the dipole's cell, with a search for lower electronic states, in our DFT code, 26 runs (576 atoms): 52 to 217 s each on one H100.", "r²SCAN relaxation of the defect in the dipole's cell, with a search for lower electronic states, in our DFT code (576 atoms): 212 s on one H200.", "relaxations with a learned potential, and not DFT, 11 runs (576 atoms): 5 to 13 s each on one shared H100.", "r²SCAN relaxation of the host after the guest has left, in the dipole's cell, with a search for lower electronic states, in our DFT code, 6 runs (576 atoms): 57 to 82 s each on one H100.", "HSE06 single point of the defect in the dipole's cell, with a search for lower electronic states, in our DFT code, 5 runs (576 atoms): 123 to 133 s each on one H100.", "HSE06 single point of the host alone in the dipole's cell, with a search for lower electronic states, in our DFT code (576 atoms): 116 s on one H100.", "r²SCAN relaxation of carriers that the clean core traps, in the dipole's cell, with a search for lower electronic states, in our DFT code, 6 runs (576 atoms): 145 to 476 s each on one H100.", "HSE06 single point of carriers that the clean core traps, in the dipole's cell, with a search for lower electronic states, in our DFT code, 3 runs (576 atoms): 125 to 128 s each on one H100.", "dielectric-dependent r²SCAN hybrid single point of the defect in the dipole's cell, with a search for lower electronic states, in our DFT code (576 atoms): 172 s on one H100.", "dielectric-dependent r²SCAN hybrid single point of the host alone in the dipole's cell, with a search for lower electronic states, in our DFT code (576 atoms): 153 s on one H100.", "r²SCAN relaxation of the host alone in the perfect supercell, with a search for lower electronic states, in our DFT code (576 atoms): 46 s on one H100.", "r²SCAN relaxation of the defect in the perfect supercell, with a search for lower electronic states, in our DFT code, 13 runs (576 atoms): 78 to 711 s each on one H200.", "r²SCAN relaxation of the defect in the perfect supercell, with a search for lower electronic states, in our DFT code, 6 runs (576 atoms): 54 to 190 s each on one H100.", "HSE06 single point of the defect in the perfect supercell, with a search for lower electronic states, in our DFT code, 2 runs (576 atoms): 122 to 138 s each on one H200.", "HSE06 single point of the host alone in the perfect supercell, with a search for lower electronic states, in our DFT code (576 atoms): 111 s on one H200.", "HSE06 single point of the defect in the perfect supercell, with a search for lower electronic states, in our DFT code, 4 runs (576 atoms): 115 to 144 s each on one H100.", "dielectric-dependent r²SCAN hybrid single point of the defect in the perfect supercell, with a search for lower electronic states, in our DFT code (576 atoms): 154 s on one H100.", "dielectric-dependent r²SCAN hybrid single point of the host alone in the perfect supercell, with a search for lower electronic states, in our DFT code (576 atoms): 148 s on one H200."]}